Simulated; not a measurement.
{"formula": "AgNp4O12", "space_group": "P-1", "property": "band gap", "method": {"name": "HSE06, without phonons or spin–orbit coupling", "program": "dft", "known_error": "We have no test on such magnets, and in our tests on four magnetic dioxides of actinides HSE06 missed the measured gap by 0.3 eV on average."}, "notes": ["The least direct gap is taken within one spin.", "HSE06 with spin–orbit coupling isn't set up here for magnets.", "Spin–orbit coupling, which is left out, splits a partly filled f shell, and may change this gap markedly.", "Coordinates of k are in the reciprocal axes of the conventional cell.", "The remaining notes are on the crystal's structure and ground state.", "A partly filled 5f shell has several states in r²SCAN, and a calculation can end in one that is up to 0.1 eV per atom above the lowest, with another gap and another ranking of the magnetic orders. An order of the 5f electrons can distort a crystal far more here than it really does: in our tests it strained a cubic one by 3.5%.", "The ground state's moments on neptunium are the spins alone, without the orbital moments that spin–orbit coupling brings. The real moments on neptunium, and their order, may be quite different, or they may vanish.", "r²SCAN puts the filled 5f levels of neptunium too high and the empty ones too low, so the real gap may be much wider than r²SCAN's, as it was by 1.5 to 2 eV in our tests of three dioxides.", "r²SCAN can choose the wrong magnetic order, or give one to a crystal that really has none."], "caution": "The crystal's structure or ground state is in some doubt; see the notes after the results.", "values": {"band_gap_eV": 2.48, "gap_type": "indirect", "valence_top_at": "zone-boundary point k = (0.5, 0.5, −0.5)", "conduction_bottom_at": "Γ", "least_direct_gap_eV": 2.55, "least_direct_gap_at": "zone-boundary point k = (0.5, 0.5, −0.5)", "band_gap_with_spin_orbit_eV": null}, "structure": {"cell": {"a": 7.061, "b": 7.102, "c": 7.108, "alpha": 109.11, "beta": 109.24, "gamma": 108.52}, "sites": [["Ag", "1a", 0, 0, 0], ["Np", "1b", 0, 0, 0.5], ["Np", "1c", 0, 0.5, 0], ["Np", "1d", 0.5, 0, 0], ["Np", "1h", 0.5, 0.5, 0.5], ["O", "2i", 0.0304, 0.727, 0.2733], ["O", "2i", 0.1854, 0.4076, 0.1844], ["O", "2i", 0.202, 0.9924, 0.7998], ["O", "2i", 0.2629, 0.2147, 0.5341], ["O", "2i", 0.3238, 0.7784, 0.0478], ["O", "2i", 0.4596, 0.7231, 0.6905]], "relaxed_in": "r²SCAN", "starting_structure": "a calculated one from the Alexandria database"}, "ground_state": {"method": "r²SCAN", "program": "dft", "energy_above_hull_meV_per_atom": 6, "band_gap_eV": 0.84, "band_gap_with_spin_orbit_eV": 0.39, "magnetic_order": "ferrimagnetic"}, "notes_on_the_results": {"notes": ["Both edges belong to the majority spin.", "The remaining notes are on the crystal's structure and ground state.", "The crystal's relaxation began in space group I4/mmm with 17 atoms in the primitive cell, and didn't keep that symmetry.", "Against the structure on which the magnetic orders were first compared, the lowest one's relaxation strains the crystal by up to 2.9% and shifts atoms by up to 0.24 Å."]}, "run_times": {"this_property": ["HSE06 single point with band energies, 2 runs (17 atoms, 3×3×3 k-mesh, bands at 9 k-points, spin-polarised): 26 to 33 min each on 16 vCPUs (Intel Xeon).", "PBEsol+U single point, 3 runs (17 atoms, 2×2×2 k-mesh, spin-polarised): 32 s to 3.3 min each on 4 vCPUs (Intel Xeon), summing to 5.5 min.", "PBEsol+U search for the lowest filling of the orbitals (17 atoms, 2×2×2 k-mesh, spin-polarised, light settings): 2.7 min on 4 vCPUs (Intel Xeon).", "Together these used 16 vCPU-hours."]}}